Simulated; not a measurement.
{"formula": "UAsP", "space_group": "P4/nmm", "property": "magnetic ground state among collinear orders", "method": {"name": "r²SCAN", "program": "dft", "known_error": "On compounds of Ce, Yb and the actinides in our tests, it told rightly whether a magnet has a net moment or is an antiferromagnet in 29 of 41, and gave moments to 30 of 43 that have no magnetic order."}, "notes": ["The moments are spins alone, and a site's is that within a sphere whose radius is about 0.4 of its atom's shortest bond.", "The values with spin–orbit coupling rest on a further run, with no atom moved and the spins started along c. All the others leave it out.", "A partly filled 5f shell has several states in r²SCAN, and a calculation can end in one that is up to 0.1 eV per atom above the lowest, with another gap and another ranking of the magnetic orders. In our tests, r²SCAN's volumes for metals with moments on uranium ran from 4% too small to 7% too large.", "The moments on uranium are the spins alone, without the orbital moment, which opposes the spin and is usually as large or larger. The real moments on uranium, and their order, may be quite different, and in many such metals they vanish.", "DFT can miss strong correlation in the 5f bands of uranium, so the real states at the Fermi level may be quite different.", "r²SCAN can give a metal moments that are too large, or that the real one lacks, and can choose the wrong order."], "caution": "Some of these results are doubtful; see the notes after them.", "structure": {"origin_choice": 2, "cell": {"a": 3.899, "c": 8.147}, "sites": [["U", "2c", 0.25, 0.25, 0.293], ["As", "2a", 0.75, 0.25, 0], ["P", "2c", 0.25, 0.25, 0.6381]], "relaxed_in": "r²SCAN", "starting_structure": "a calculated one from the Materials Project"}, "values": {"magnetic_order": "antiferromagnetic", "kind_of_order_is_decided_in_this_method": true, "net_moment_μB_per_formula_unit": 0.0, "site_moments_μB": {"U": [1.8, -1.8], "As": [0.03, -0.03]}, "with_spin_orbit": {"sizes_of_spin_moments_μB": {"U": 1.59}}, "without_it_on_the_same_k_points": {"sizes_of_spin_moments_μB": {"U": 1.81}}, "list_of_orders_from_another_structure_or_filling": [{"order": "the ground state's order (spins opposed in half of the U–U pairs at 3.89 Å, half at 4.35 Å, all at 5.50 Å and half at 5.52 Å)", "energy_meV_per_magnetic_atom": -70}, {"order": "parallel spins", "energy_meV_per_magnetic_atom": 0}, {"order": "spins opposed in none of the U–U pairs at 3.89 Å, all at 4.35 Å, none at 5.50 Å and none at 5.52 Å", "energy_meV_per_magnetic_atom": 2.3}, {"order": "spins opposed in none of the U–U pairs at 3.89 Å, none at 4.35 Å, none at 5.50 Å and all at 5.52 Å", "energy_meV_per_magnetic_atom": 4.4}, {"order": "spins opposed in all of the U–U pairs at 3.89 Å, half at 4.35 Å, none at 5.50 Å and half at 5.52 Å", "energy_meV_per_magnetic_atom": 14.7}]}, "ground_state": {"method": "r²SCAN", "program": "dft", "energy_above_hull_meV_per_atom": 0}, "notes_on_the_results": {"notes": ["By their coarse meshes of k-points, the list's energies can be several meV off.", "Spins are opposed in half of the U–U pairs at 3.90 Å and in half at 4.36 Å. The spins form (100) layers 1.9 Å apart, two up and two down.", "This is the lowest state found from seven collinear starts. The list's distances and energies, per U, are from rougher runs with fewer k-points, on the structure to which parallel spins first relaxed. With the two compared states relaxed and with the full k-points, this state lies 9.5 meV per U below parallel spins. The list leaves out further states, from +10.8 up.", "Parallel spins gain 75 meV per U by a distortion that changes the crystal's symmetry, to which an opposed order led, and the comparison allows for that. Much of that gain may come from another filling of the f orbitals, and not from the atoms' moves.", "In its magnetic order, a distortion strains the crystal by up to 1.2% and shifts atoms by up to 0.06 Å, which is averaged out in the structure that is given.", "The list is from before parallel spins gained 75 meV per U, so its differences hold much of that gain, and aren't couplings of the spins.", "Spin–orbit coupling takes the ground state's density of states at the Fermi level from 0.38 to 0.47 per eV per atom."]}}